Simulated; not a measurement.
{"step": "Ru(PhEt)(chd)* + O* → Ru(chd)* + cyclo[C(CH2CH3)CH(O)CHCHCHCH]*", "abbreviations": {"PhEt": "ethylbenzene, C8H10", "chd": "1,3-cyclohexadiene, C6H8"}, "face": "Ru(10-15)", "about": "Part of a network of reactions for the thermal atomic layer deposition of Ru on itself. The slab was cut from the crystal at rev-vdW-DF2's lattice (a = 2.711, c = 4.276 Å), and is 7.2 Å thick, with its lowest 50% of atoms held. It has narrow (0001) terraces, between steps of both close-packed sorts. In rev-vdW-DF2's tests of this slab with Cl, CO and an adatom, a finer k-mesh than the energies' moved an energy of adsorption by up to 0.01 eV (0.6%), a wider cell (where the site was the same) by 0.01 eV (0.6%), and more held layers by 0.13 eV (7.0%), where the percentages are of those energies' mean size.", "method": "Plane-wave PAW DFT in our DFT code. rev-vdW-DF2 made the structures and vibrations, from starts that learned potentials proposed, and r²SCAN+rVV10, optB88-vdW and RPBE are single points on those structures. optB88-vdW is close kin to rev-vdW-DF2, so their agreement shows little, and RPBE has no dispersion, so it binds large fragments too weakly. A star marks what is adsorbed. Each fragment is alone in its cell on a clean face, where a film that grows is crowded and rough. Energies are electronic, with no zero-point energy unless they say so. The slab is Ru100, with its lowest 50 atoms held, in a cell of 1.69 nm² by 25 Å, with a dipole correction. Its k-mesh is 2×2 shifted for structures and 2×2 shifted for energies, which are extrapolated from a Gaussian smearing of 0.2 eV. Each energy had a search for lower electronic states. rev-vdW-DF2's also tested for a magnet, and the other methods have spin only where it found one. Wavenumbers are with the slab held still, so by the reduced mass the stretch of a bond to one of its atoms is too low, by up to about half where that atom is much the lighter. Reactants and products are each at their lowest found, and apart, from runs that aren't among those timed here. For a metal complex that any cycle doses, a whole silane, H2, O2, O3 and N2O, that is only among the forms in which it lands from the gas. Atoms count as bonded within 1.22 times the sum of their covalent radii plus 0.1 Å, and hollows of different stacking aren't told apart.", "search": "The learned potential PET-MAD began 64 scans, and refined the lowest, which it also tried at 24 other places. Another learned potential climbed from 32 copies of the lowest tops. A second search began from a low pose of Ru(PhEt)(chd)* that DFT had relaxed. DFT tried 2 of the lowest paths, and a lower one may exist. Moves between sites and conformers are taken to be faster than the step. One calculator jumped between all these structures, which is the likely cause of any warning on its trajectory's energy.", "known_errors": ["Against 15 barriers of small molecules on Ru, Rh, Ir and NiAl, derived from measurements (three are those of functionals that match molecular beams, one of them RPBE), the mean absolute error was 0.41 eV (46% of the mean size) in rev-vdW-DF2, 0.50 (55%) in r²SCAN+rVV10, 0.35 (39%) in optB88-vdW and 0.16 (18%) in RPBE. On average rev-vdW-DF2 put the 7 from the gas 0.56 eV (77%) too low, the 5 splittings on the surface 0.29 eV (31%) too low and the 3 recombinations 0.28 eV (22%) too high. In rev-vdW-DF2, 29 differences between them of over 0.2 eV (0.87 on average) were 58% off, and 86% had the right sign. So rev-vdW-DF2 missed our pass mark (0.2 eV and 25%, with differences under 50% off and 85% right in sign). RPBE met it. Trends between faces are barely tested. No measured case had a halogen, a precursor or a large ligand, or was on Mo or a silicide.", "In all 26 whole reactions that were checked against tabulated enthalpies (of metal halides, carbonyls and RuO₄), all four methods put the way from the gaseous precursor to the film too far uphill, by a mean 1.6 to 1.9 eV a molecule (47% to 57% of the mean size). Their spread doesn't show this error, and how it's shared among the steps is unknown.", "A random 162 steps were searched again on PET-MAD alone, about three times as hard and from another seed. In rev-vdW-DF2 its top was over 0.1 eV lower (about 14% of a typical barrier) in 24, and that much higher in 11. Only 10 of the lower ones were converged saddles that lead to the products, and those were at most 0.5 eV lower.", "As a test of the program alone, VASP made r²SCAN+rVV10 single points on the same structures for 1099 steps of smaller fragments without spin. Its barriers differed from our DFT code's by a mean 0.004 eV (0.6% of their mean size), and by at most 0.03."], "outcome": "The top is a saddle that was converged on DFT's forces, with a negative curvature along its mode. DFT relaxations from its two sides gave the structures before and after it. Those could stop at 0.05 eV/Å, so either may be a shelf and no true minimum. It's the highest point of a path of several stages, not all of which DFT followed.", "top_above_the_reactants_eV": {"r²SCAN+rVV10": 2.9, "optB88-vdW": 2.51, "RPBE": 2.67}, "reaction_energy_eV": {"rev-vdW-DF2": 0.84, "r²SCAN+rVV10": 0.79, "optB88-vdW": 0.85, "RPBE": 1.03, "range": "0.24 eV, 27% of their mean size (0.06 eV without RPBE)", "signs": "agree"}, "rates": {"about": "By transition-state theory, at kT/h over the highest in free energy of the top and the two sides, with no tunnelling, diffusion or count of equivalent paths. Where two fragments meet, a constant is per site, and is to be multiplied by both coverages. The adsorbate's atoms vibrate harmonically on a rigid slab, with imaginary modes and those under 50 cm⁻¹ raised to that, which understates the entropy of what is loosely bound.", "°C": [200, 300, 400], "forward": {"rev-vdW-DF2_zero_point_change_to_the_top_eV": 0.02, "rev-vdW-DF2_prefactor_over_the_top_at_300_°C_per_s": "1.1e+13", "log10_rate_constant_per_s": {"rev-vdW-DF2": [-15.2, -10.3, -6.8], "r²SCAN+rVV10": [-18.1, -12.6, -8.8], "optB88-vdW": [-13.9, -9.2, -5.9], "RPBE": [-15.7, -10.6, -7.1], "range": [4.2, 3.4, 2.9], "range_without_RPBE": [4.2, 3.4, 2.9]}}, "backward": {"rev-vdW-DF2_zero_point_change_to_the_top_eV": -0.02, "rev-vdW-DF2_prefactor_over_the_top_at_300_°C_per_s": "4.5e+13", "log10_rate_constant_per_s": {"rev-vdW-DF2": [-5.3, -1.9, 0.5], "r²SCAN+rVV10": [-8.7, -4.7, -1.9], "optB88-vdW": [-3.9, -0.7, 1.5], "RPBE": [-3.7, -0.6, 1.6], "range": [5.0, 4.1, 3.5], "range_without_RPBE": [4.8, 4.0, 3.4]}}}, "in_rev-vdW-DF2": {"apart": {"Ru(PhEt)(chd)*": "Ru to 5 Ru; C to 1 Ru (×8); C to 2 Ru", "O*": "O to 2 Ru", "Ru(chd)*": "Ru to 5 Ru; C to 1 Ru; C to 2 Ru", "cyclo[C(CH2CH3)CH(O)CHCHCHCH]*": "C to 1 Ru (×5); O to 2 Ru"}, "along_the_path": {"before": {"eV_against_the_top_on_the_structures_mesh": -1.18, "parting_Ru1–C14_Å": 2.25, "forming_C10–O34_Å": 2.61, "bonded": "Ru to 5 Ru; H to 1 Ru; C to 1 Ru (×7); O to 2 Ru"}, "top": {"eV_against_the_top_on_the_structures_mesh": 0.0, "parting_Ru1–C14_Å": 2.21, "forming_C10–O34_Å": 1.78, "bonded": "Ru to 5 Ru; C to 1 Ru (×5); C to 2 Ru; O to 2 Ru"}, "after": {"eV_against_the_top_on_the_structures_mesh": -0.17, "parting_Ru1–C14_Å": 2.23, "forming_C10–O34_Å": 1.48, "bonded": "Ru to 5 Ru; C to 1 Ru (×5); C to 2 Ru; O to 2 Ru"}}, "at_the_top": {"bonds_to_the_slab_Å": {"Ru1–Ru(s)": [2.61, 2.64, 2.78, 2.86], "C9–Ru(s)": [2.2], "C16–Ru(s)": [2.22], "C18–Ru(s)": [2.45], "C20–Ru(s)": [2.31, 2.49], "C22–Ru(s)": [2.23], "C32–Ru(s)": [2.12], "O34–Ru(s)": [1.93, 2.1]}, "own_bonds_Å": {"C2–C6": 1.54, "C6–C9": 1.52, "C9–C10": 1.47, "Ru1–C12": 2.3, "C10–C12": 1.46, "Ru1–C14": 2.21, "C12–C14": 1.44, "C14–C16": 1.45, "C9–C18": 1.45, "C16–C18": 1.42, "C20–C22": 1.44, "Ru1–C24": 2.24, "C22–C24": 1.48, "C24–C26": 1.54, "C26–C29": 1.53, "C20–C32": 1.46, "C29–C32": 1.52, "C10–O34": 1.78}, "bader_charge_e": -1.09, "bader_charges_e": {"Ru1": 0.28, "C2": 0.03, "C6": 0.03, "C9": -0.1, "C10": 0.17, "C12": -0.1, "C14": -0.09, "C16": -0.11, "C18": -0.12, "C20": -0.17, "C22": -0.13, "C24": -0.13, "C26": 0.03, "C29": 0.05, "C32": -0.15, "O34": -0.83}, "work_function_eV": {"clean": 4.87, "with_it": 4.11}, "d_band_centre_of_the_bonded_atoms_when_clean_eV": -1.43, "largest_move_of_a_slab_atom_Å": 0.13, "wavenumbers_cm-1": "446i 58 64 73 84 91 118 132 146 160 173 179 188 195 220 230 250 286 295 311 345 348 367 392 400 491 499 507 516 521 542 555 657 677 706 739 741 748 773 776 802 833 849 855 868 887 903 914 929 944 962 974 1022 1027 1036 1050 1071 1077 1102 1126 1133 1149 1163 1179 1219 1261 1269 1281 1286 1301 1310 1314 1339 1344 1355 1366 1376 1392 1397 1409 1414 1428 1442 1444 2765 2807 2866 2921 2937 2942 2945 2955 2985 2988 2992 3000 3000 3008 3017 3062 3064 3094", "structure_Å": "Ru1 0.00 0.00 0.90; C2 3.54 4.31 3.56; H3 4.37 3.60 3.64; H4 2.83 4.11 4.39; H5 3.94 5.32 3.70; C6 2.83 4.19 2.20; H7 3.58 4.38 1.40; H8 2.06 4.97 2.11; C9 2.19 2.83 1.99; C10 0.85 2.67 2.58; H11 0.55 3.39 3.35; C12 0.35 1.31 2.76; H13 -0.54 1.21 3.39; C14 1.26 0.20 2.70; H15 1.07 -0.66 3.33; C16 2.64 0.37 2.27; H17 3.39 -0.35 2.61; C18 3.06 1.68 1.87; H19 4.14 1.88 1.79; C20 -3.08 -2.83 1.80; H21 -4.18 -2.91 1.86; C22 -2.47 -1.54 2.01; H23 -3.11 -0.74 2.42; C24 -1.03 -1.40 2.31; H25 -0.94 -0.79 3.22; C26 -0.23 -2.71 2.45; H27 0.27 -2.96 1.49; H28 0.59 -2.57 3.18; C29 -1.08 -3.92 2.85; H30 -1.43 -3.80 3.90; H31 -0.47 -4.83 2.81; C32 -2.30 -4.05 1.96; H33 -2.92 -4.95 2.14; O34 -0.12 3.47 1.32; Ru(s) 0.57 0.54 -1.62; Ru(s) -2.03 0.72 -0.85; Ru(s) -0.74 -1.76 -0.87; Ru(s) 1.21 2.45 0.06; Ru(s) 2.50 0.11 0.07; Ru(s) -3.21 -1.52 -0.09; Ru(s) -1.97 -3.94 -0.13; Ru(s) -0.12 4.93 0.06"}}, "notes": ["Whatever has over nine atoms other than H is in a wider cell than the rest. Each energy is taken against its own cell's clean slab."], "doubts": ["Some of these results are doubtful; see the notes after them."], "notes_on_the_results": {"doubts": ["Ru(PhEt)(chd)* is 0.23 eV higher in rev-vdW-DF2 in the lowest pose found with no bond past the usual limit.", "Ru(PhEt)(chd)* has a ring that lies on the slab, and holds its Ru by only one carbon, so it's well on the way to splitting."]}, "run_times": ["a search for a fragment's poses with the learned potential PET-MAD (133 atoms): 1,886 s on 16 vCPUs (AMD EPYC).", "a search for a step's saddles with the learned potential PET-MAD, 2 runs (134 atoms): 6,370 to 7,049 s each on 16 vCPUs (AMD EPYC, Intel Xeon).", "rev-vdW-DF2 search for a saddle and its ends in our DFT code, with the learned potential PET-MAD choosing the steps, 4 runs (134 atoms): 1,353 to 2,748 s each on 16 vCPUs (AMD EPYC, Intel Xeon).", "rev-vdW-DF2 relaxation of a slab in our DFT code (100 atoms): 60 s on 16 vCPUs (AMD EPYC).", "rev-vdW-DF2 single point on a slab in our DFT code, with a search for lower electronic states, 3 runs (100 to 134 atoms): 44 to 2,986 s each on 16 vCPUs (AMD EPYC, Intel Xeon).", "r²SCAN+rVV10 single point on a slab in our DFT code, with a search for lower electronic states, 2 runs (100 to 134 atoms): 226 to 705 s each on 16 vCPUs (AMD EPYC, Intel Xeon).", "optB88-vdW single point on a slab in our DFT code, with a search for lower electronic states, 2 runs (100 to 134 atoms): 54 to 154 s each on 16 vCPUs (AMD EPYC, Intel Xeon).", "RPBE single point on a slab in our DFT code, with a search for lower electronic states, 2 runs (100 to 134 atoms): 59 to 114 s each on 16 vCPUs (Intel Xeon).", "searches for saddles and their ends with a learned potential, and not DFT (134 atoms): 29 s on one shared H100.", "rev-vdW-DF2 force constants of an adsorbate by finite differences in our DFT code, 6 runs (134 atoms): 1,350 to 3,778 s each on 16 vCPUs (AMD EPYC, Intel Xeon)."]}